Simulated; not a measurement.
{"formula": "NbMoCr4", "space_group": "F-43m", "property": "Bader charges", "method": {"name": "r²SCAN, with Bader's analysis of the density", "program": "our DFT code", "known_error": "In our tests on over 100 crystals, our DFT code's and VASP's mean charges of an element differed by 0.01 e in the median, and by about 0.3 e at most, in perchlorates, where our DFT code's match a calculation with all the electrons."}, "notes": ["A Bader charge is not an oxidation state: in a salt it's usually smaller, and in an alloy it also counts how the atoms share the space.", "Our own script averages the atoms' charges, and gives any maximum of the density on a bond between two like atoms of a non-metal or metalloid to those atoms.", "Electrons between the atoms, as in an electride, count as an atom's unless the density has a maximum there.", "The remaining notes are on the crystal's structure and ground state.", "r²SCAN puts the magnetic metals Cr, Fe and Co too low in energy beside many of their compounds, so one that has been made can seem unstable, most of all where that element is among its competing phases."], "caution": "The crystal's structure or ground state is in some doubt; see the notes after the results.", "values": {"mean_charges_e": {"Nb": 0.88, "Mo": -0.04, "Cr": -0.21}, "mean_basin_volumes_Å3": {"Nb": 14.2, "Mo": 16.7, "Cr": 12.3}}, "structure": {"cell": {"a": 6.843}, "sites": [["Nb", "4a", 0, 0, 0], ["Mo", "4c", 0.25, 0.25, 0.25], ["Cr", "16e", 0.6249, 0.6249, 0.6249]], "relaxed_in": "r²SCAN", "starting_structure": "a calculated one from the Alexandria database"}, "ground_state": {"method": "r²SCAN", "program": "our DFT code", "energy_above_hull_meV_per_atom": 282, "magnetic_order": "ferromagnetic", "kind_of_order_is_decided_in_this_method": false}, "notes_on_the_results": {"notes": ["The remaining notes are on the crystal's structure and ground state.", "The magnetic order is undecided, since the lowest states are too close to rank with confidence. DFT often gives a metal weak moments that the real one lacks, so this one's may not be real."]}, "run_times": {"this_property": ["Our DFT code, r²SCAN single point with Bader charges (6 atoms, 10×10×10 k-mesh, spin-polarised): 66 s on 4 vCPUs (Intel Xeon)."]}}